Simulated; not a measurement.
{"formula": "C13H15NO6", "space_group": "P-1", "property": "relaxed structure and formation energy", "method": {"name": "r²SCAN+rVV10", "program": "dft", "known_error": "On molecular and organic crystals with hydrogen in our tests, none with a Hubbard U, it put 14 formation energies 0.1 eV per atom below their measured enthalpies, and made volumes 5% too small, on average. Its competing phases and elements may have used any of our builds. Put on one zero, their energies agreed within 0.13 meV per atom in nine of ten, but about one magnetic run in fifty ended in another state."}, "notes": ["The hull is built from a list of measured and predicted phases of these elements, in the same method. Most of those were relaxed by a learned potential and then loosely by DFT, which in a few left the potential's cell as it was.", "The formation energy leaves out zero-point energy, which matters with so much hydrogen, and in our tests those of compounds rich in N–H bonds lay 0.06 to 0.19 eV per atom below their measured enthalpies.", "The cohesive energy is relative to free atoms, and not to free molecules.", "An organic compound can lie far above the hull and still keep, since its bonds change only over high barriers.", "The groups are judged by their atoms' distances, and leave out bonds to metals.", "A label such as C1 counts that element's sites, in the structure's order.", "The formation energy is relative to graphite, H₂ molecules, O₂ molecules and N₂ molecules.", "Our list of phases has no other structure of this formula, so none was compared.", "In a crystal of molecules, the gap in r²SCAN+rVV10 was typically 35 to 45% narrower than by G₀W₀ in our tests."], "values": {"formation_energy_eV_per_atom": -0.429, "energy_above_hull_meV_per_atom": 164, "cohesive_energy_eV_per_atom": 4.92, "band_gap_eV": 2.88, "gap_is_direct": false, "least_direct_gap_eV": 3.03, "density_g_per_cm3": 1.47, "volume_Å3_per_atom": 9.1, "magnetic_order": "none", "covalent_groups_of_non_metals_per_formula_unit": {"C4H4O4": 1, "C9H11NO2": 1}, "dimensions_of_bonding": 0, "is_polar": false, "nearest_neighbours_Å": {"H–O": 1.01, "H–N": 1.03, "C–H": 1.08, "C–O": 1.22, "C–C": 1.33}, "neighbours": {"C1, C3, C4, C8, C9, C11 and C13": "1 H at 1.08 to 1.09 Å and 2 C at 1.33 to 1.48 Å (C–C–C 120 to 122°)", "C2, C7 and C12": "2 O at 1.22 to 1.33 Å (124° apart) and 1 C at 1.47 to 1.53 Å", "C5": "2 H at 1.10 Å (108° apart) and 2 C at 1.50 and 1.54 Å (C–C–C 111°)", "C6": "1 H at 1.09 Å, 1 N at 1.48 Å and 2 C at 1.53 and 1.54 Å", "C10": "3 C (1 at 1.39, 1 at 1.40 and 1 at 1.50 Å)", "H1": "1 N at 1.05 Å, facing 1 O at 1.69 Å (N–H···O 176°)", "H2, H3, H4, H5, H6, H8, H11, H12, H13 and H14": "1 C at 1.08 to 1.10 Å", "H7 and H10": "1 N at 1.03 to 1.04 Å, facing 1 O at 1.85 to 1.89 Å (N–H···O 151 to 171°)", "H9 and H15": "1 O at 1.01 Å, facing 1 O at 1.56 to 1.62 Å (O–H···O 163 to 164°)", "O1, O3, O5 and O6": "1 C at 1.22 to 1.26 Å", "O2 and O4": "1 H at 1.01 Å and 1 C at 1.32 to 1.33 Å", "N": "3 H (1 at 1.03, 1 at 1.04 and 1 at 1.05 Å) and 1 C at 1.48 Å"}, "lowest_mixture_of_other_formulas": [{"formula": "H2O", "space_group": "R-3", "share_of_atoms": 0.429, "formation_energy_eV_per_atom": -1.067, "structure_is_from": "the Materials Project"}, {"formula": "C", "share_of_atoms": 0.371}, {"formula": "NH3·H2O", "space_group": "Pbca", "share_of_atoms": 0.2, "formation_energy_eV_per_atom": -0.675}], "energy_above_that_mixture_meV_per_atom": 164}, "structure": {"cell": {"a": 5.433, "b": 11.339, "c": 11.871, "alpha": 63.13, "beta": 77.48, "gamma": 85.05}, "sites": [["C", "2i", 0.0262, 0.3442, 0.4764], ["C", "2i", 0.1274, 0.3436, 0.3507], ["C", "2i", 0.2223, 0.6522, 0.4833], ["C", "2i", 0.2174, 0.0665, 0.2741], ["C", "2i", 0.2486, 0.1858, 0.0342], ["C", "2i", 0.2822, 0.3283, 0.0119], ["C", "2i", 0.3312, 0.6511, 0.3589], ["C", "2i", 0.3192, 0.9855, 0.3812], ["C", "2i", 0.3224, 0.056, 0.7553], ["C", "2i", 0.3468, 0.0887, 0.1509], ["C", "2i", 0.4235, 0.9736, 0.8627], ["C", "2i", 0.4448, 0.6448, 0.9921], ["C", "2i", 0.4502, 0.0752, 0.6333], ["H", "2i", 0.0176, 0.4074, 0.8939], ["H", "2i", 0.0384, 0.1147, 0.285], ["H", "2i", 0.0472, 0.169, 0.0456], ["H", "2i", 0.1583, 0.341, 0.5345], ["H", "2i", 0.1446, 0.1051, 0.7663], ["H", "2i", 0.1596, 0.3451, 0.089], ["H", "2i", 0.2346, 0.5172, 0.8701], ["H", "2i", 0.2196, 0.9688, 0.477], ["H", "2i", 0.2489, 0.6704, 0.2031], ["H", "2i", 0.3127, 0.4075, 0.8105], ["H", "2i", 0.3524, 0.6453, 0.5434], ["H", "2i", 0.3231, 0.9563, 0.9587], ["H", "2i", 0.349, 0.1761, 0.9483], ["H", "2i", 0.373, 0.138, 0.5489], ["H", "2i", 0.4404, 0.3327, 0.2428], ["O", "2i", -0.0035, 0.3508, 0.2763], ["O", "2i", 0.1738, 0.6885, 0.2788], ["O", "2i", 0.2874, 0.6257, 0.0943], ["O", "2i", 0.3759, 0.332, 0.3292], ["O", "2i", 0.3885, 0.6447, 0.8955], ["O", "2i", 0.4515, 0.3832, 0.666], ["N", "2i", 0.2091, 0.421, 0.8882]], "relaxed_in": "r²SCAN+rVV10", "before_relaxation": {"source": "a measured one from the Crystallography Open Database", "space_group": "P-1", "cell": {"a": 5.499, "b": 11.661, "c": 11.909, "alpha": 64.67, "beta": 78, "gamma": 84.17}, "sites": [["C", "2i", 0.0323, 0.3447, 0.4758], ["C", "2i", 0.1343, 0.3491, 0.3488], ["C", "2i", 0.2088, 0.6495, 0.4851], ["C", "2i", 0.2284, 0.0725, 0.2656], ["C", "2i", 0.2716, 0.1903, 0.0289], ["C", "2i", 0.298, 0.3264, 0.0114], ["C", "2i", 0.3189, 0.6507, 0.3607], ["C", "2i", 0.3201, 0.99, 0.3725], ["C", "2i", 0.3236, 0.0523, 0.7563], ["C", "2i", 0.362, 0.0951, 0.1455], ["C", "2i", 0.4115, 0.969, 0.8638], ["C", "2i", 0.433, 0.6471, 0.9906], ["C", "2i", 0.4566, 0.0712, 0.639], ["H", "2i", 0.0594, 0.397, 0.901], ["H", "2i", 0.0725, 0.114, 0.2744], ["H", "2i", 0.0947, 0.1744, 0.0353], ["H", "2i", 0.143, 0.3376, 0.5301], ["H", "2i", 0.1705, 0.0965, 0.7638], ["H", "2i", 0.1869, 0.3394, 0.0831], ["H", "2i", 0.225, 0.4964, 0.882], ["H", "2i", 0.2277, 0.976, 0.454], ["H", "2i", 0.229, 0.678, 0.2103], ["H", "2i", 0.308, 0.412, 0.82], ["H", "2i", 0.3172, 0.6444, 0.5397], ["H", "2i", 0.3167, 0.9553, 0.9448], ["H", "2i", 0.3681, 0.1794, 0.954], ["H", "2i", 0.3935, 0.127, 0.5656], ["H", "2i", 0.427, 0.345, 0.2488], ["O", "2i", 0.009, 0.3645, 0.2706], ["O", "2i", 0.1584, 0.6851, 0.2826], ["O", "2i", 0.2767, 0.6357, 0.0878], ["O", "2i", 0.3795, 0.3317, 0.3304], ["O", "2i", 0.3845, 0.6389, 0.8965], ["O", "2i", 0.4659, 0.3783, 0.6667], ["N", "2i", 0.2196, 0.416, 0.8908]]}}, "measured": ["Measured at 173 K: a = 5.499 Å, b = 11.661 Å, c = 11.909 Å, α = 64.67°, β = 78.00° and γ = 84.17° (Journal of the American Chemical Society, 2007; COD 4109539). The relaxed volume is 5.7% smaller. In the measured cell, the relaxed fractional coordinates put every atom but H within 0.17 Å of its measured place, and every H within 0.27 Å. A measured place of H is often rough, above all where it was found with X-rays, which hardly see H and put it too near the atom that it is bonded to."], "notes_on_the_results": {"notes": ["DFT reaches this structure both by itself and after a learned potential has taken the relaxation's first steps. No distortion of lower symmetry was looked for, except any that an order of spins or orbitals brings, so the crystal may be unstable against one.", "Its volume ends 6% smaller than in the measured structure from which it began. The calculation leaves out thermal and zero-point expansion.", "The strongest bonds, judged by their lengths, form separate C₉H₁₁O₂N and C₄H₄O₄ groups, and the shortest contact between those is H–O at 1.56 Å. Between atoms other than H it is O–O at 2.54 Å.", "No moments survive from a start with parallel spins.", "The band gap is indirect, from the zone-boundary point k = (0.5, 0.5, 0.5) to the zone-boundary point k = (0, 0, 0.5). The least direct gap lies at a point near k = (0.34, −0.43, 0.01). Here k is in the reciprocal axes of the conventional cell."]}, "run_times": {"relaxation_and_ground_state": ["The learned potential PET-MAD, first guess at the structure, which DFT may not use (70 atoms): 61 s on 4 vCPUs (AMD EPYC).", "r²SCAN+rVV10 single point, 2 runs (70 atoms, 16 k-points, spin-polarised): 10 to 11 s each on 16 vCPUs (AMD EPYC).", "r²SCAN+rVV10 relaxation, 5 runs (70 atoms): from 17 s (12 k-points, 10 steps) to 33 s (12 k-points, 8 steps) on 16 vCPUs, summing to 2.0 min.", "r²SCAN+rVV10 single point with band energies, 3 runs (70 atoms, 16 k-points): from 10 s (bands at 15 k-points) to 27 s (bands at 82 k-points) on 16 vCPUs (AMD EPYC), summing to 61 s.", "Together these used 58 vCPU-minutes."]}}